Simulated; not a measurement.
{"formula": "Cu2WS4", "space_group": "I-42m", "property": "point defect", "of": {"defect": "Nd on Cu's site"}, "method": {"name": "HSE06 supercell at one k-point, with the atoms held where r²SCAN+rVV10 left them after a search in PBEsol, and corrected for its size, with the 4f electrons of Nd held in the core, as many as Nd³⁺ has", "program": "VASP 6.6.1, with our DFT code for the band gap and the permittivities, and pydefect 0.10.1 for the correction", "known_error": "This sort of defect wasn't checked systematically, but donors' levels deeper than 0.1 eV were 0.3 eV from measured ones on average, and anion vacancies' 0.5 eV; any level at which the 4f shell of Nd gains or loses an electron is missing, and so is any charge that needs one."}, "notes": ["Charges from +2 to 0 were calculated, in a supercell of 56 atoms whose images lie 10.8 Å apart. There, at one mean-value k-point, away from Γ, VASP relaxed 15 defect structures with PBEsol, and then, with r²SCAN+rVV10, the best at each charge that the defect held. A relaxation stops, often at its first step in the second functional, once it is predicted to gain under 4 meV more in the first or 8 meV in the second, and that gain is counted. One that runs out of steps may have up to 50 meV left. The size correction (after Kumagai and Oba) uses a static permittivity of 5.0 to 7.5 by axis.", "The remaining notes are on the crystal's structure and ground state.", "r²SCAN+rVV10 puts Cu's and Ag's filled d levels too high, so such a compound's gap is typically 0.6 to 1.1 eV too narrow, and can close."], "caution": "Some of these results are doubtful; see the notes after them.", "structure": {"cell": {"a": 5.393, "c": 10.119}, "sites": [["Cu", "4c", 0, 0.5, 0], ["W", "2a", 0, 0, 0], ["S", "8i", 0.239, 0.239, 0.1274]], "relaxed_in": "r²SCAN+rVV10", "starting_structure": "a measured one from the Crystallography Open Database"}, "values": {"host_band_gap_eV": 2.33, "stable_charges": [2, 1, 0], "further_charges_may_be_stable": true, "transition_levels": [{"charges": "+2/+1", "above_valence_band_eV": 1.03, "below_conduction_band_eV": 1.3}, {"charges": "+1/0", "above_valence_band_eV": 1.93, "below_conduction_band_eV": 0.4}]}, "ground_state": {"method": "r²SCAN+rVV10", "program": "our DFT code", "energy_above_hull_meV_per_atom": 39, "magnetic_order": "none"}, "repeats": [{"of": "the study of a defect in HSE06", "report": ["Our DFT code repeated one HSE06 run for each charge that counts, on the structure that was picked from VASP's runs, with other PAW files. Counting from the valence-band top, it has (+2/+1) at 1.06 eV (1.03 eV); (+1/0) at 1.96 eV (1.93 eV). VASP's values are in brackets. The gap, the step from the supercell's k-point to the true valence-band top and the permittivity weren't repeated. Our DFT code's orbitals weren't examined, so VASP's runs decide which states count. The f projector that our DFT code uses for Nd was set by agreement with VASP, so this repeat isn't wholly independent.", "VASP finds no acceptor level, and the states that our DFT code repeated give none."], "run_times": {"this_calculation": ["Our DFT code, HSE06 single point, 3 runs (56 atoms, 1 k-point): from 3.6 min (charged cell) to 10 min (spin-polarised, charged cell) on 16 vCPUs (AMD EPYC), summing to 22 min.", "Our DFT code, HSE06 single point (56 atoms, 1 k-point): 70 s on 16 vCPUs (AMD EPYC).", "pydefect, finite-size charge corrections, 2 runs: 2 s each on 4 vCPUs (AMD EPYC).", "Our DFT code, r²SCAN+rVV10 single point with band energies (7 atoms, 147 k-points, bands at 26 k-points): 9 s on 4 vCPUs (AMD EPYC).", "Together these used 6.2 vCPU-hours."]}}], "notes_on_the_results": {"notes": ["VASP then ran HSE06 on three of the defect's structures and on the perfect cell, with the atoms held. Those are the states that were stable in r²SCAN or might become so, and the hybrid hasn't tested any other charge. The valence-band top is the perfect cell's highest level, moved by r²SCAN's step from its k-point to the true top, and the gap of 2.3 eV is HSE06's by our DFT code. These values leave out spin–orbit coupling, which narrows the ground state's gap by 0.02 eV.", "As the Fermi level rises through the gap, the defect's charge goes from +2 to +1, then 0. (+2/+1) lies 1.03 eV above the valence-band top and 1.30 eV below the conduction-band bottom. (+1/0) lies 1.93 eV above the valence-band top and 0.40 eV below the conduction-band bottom. No negative state was found to be stable in the gap.", "Counting from the valence-band top, the study from r²SCAN+rVV10's energies, in the same gap, has (+2/+1) at 1.07 eV; (+1/0) at 1.92 eV.", "At a charge of +2, it has 6 S at 2.65 to 3.23 Å and 1 Cu at 3.18 Å, where Cu had 4 S at 2.30 Å and 2 W at 2.70 Å (of which 2 W are now 3.43 to 3.93 Å away and 1 S is now 4.24 Å away), and lies 2.4 Å off the site, and one S atom has moved 0.9 Å away from the defect's site. At a charge of +1, with one unpaired electron and 56% of the atoms' spin on one W, it has 6 S at 2.69 to 3.15 Å, 1 Cu at 3.16 Å and 1 W at 3.18 Å, where Cu had 4 S at 2.30 Å and 2 W at 2.70 Å (of which 1 W is now 3.83 Å away and 1 S is now 3.97 Å away), and lies 2.1 Å off the site, and one S atom has moved 0.9 Å away from the defect's site. At a charge of 0, with two unpaired electrons and 75% of the atoms' spin on two W and one Nd, it has 6 S at 2.70 to 3.14 Å and 2 W at 3.12 to 3.25 Å, where Cu had 4 S at 2.30 Å and 2 W at 2.70 Å, and lies 1.5 Å off the site, and one S atom has moved 1.0 Å away from the defect's site.", "The 4f electrons of Nd are held in the core, so any band edge, level or trapping that they would bring is left out. No run was made at a negative charge, since the search stops where PBEsol shows no level of the defect's own for more electrons, so such a state isn't ruled out.", "Each charge's spin was chosen at a k-point that splits degenerate levels, and in PBEsol unless another came close there, so a higher one may be the true one. At a charge of +2 and +1 it has moved so far that it is really an interstitial beside a vacancy. Only the nearest neighbours are listed, so longer bonds may be left out.", "In r²SCAN another spin lay about as low at a charge of 0. The hybrid wasn't run with that spin, so such a charge may be more stable than it seems here."]}, "run_times": {"this_property": ["Our DFT code, r²SCAN single point, 2 runs (7 atoms): 7 s (75 k-points) and 10 s (245 k-points) on 4 vCPUs (AMD EPYC).", "Our DFT code, r²SCAN single point with band energies, 3 runs (7 atoms, 75 k-points): from 9 s (bands at 12 k-points) to 14 s (bands at 63 k-points) on 4 vCPUs (AMD EPYC), summing to 34 s.", "Our DFT code, HSE06 single point with band energies (7 atoms, 75 k-points, bands at 5 k-points): 45 s on 16 vCPUs (AMD EPYC).", "Our DFT code, r²SCAN single point with band energies (7 atoms, 147 k-points, bands at 4 k-points): 9 s on 4 vCPUs (AMD EPYC).", "Our DFT code, r²SCAN DFPT Γ-point phonons, permittivity and Born charges with their ground state (7 atoms, 5×5×5 k-mesh, further k-points of its own for the field's response): 22 s on 16 vCPUs (AMD EPYC).", "pydefect, finite-size charge corrections, 12 runs: 2 to 3 s each on 4 vCPUs (AMD EPYC), summing to 26 s.", "Its runs, timed or not, include those on the perfect crystal, and the semilocal search for the defect's structures."]}}